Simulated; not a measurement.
{"formula": "Zr6Co16Ge7", "space_group": "Fm-3m", "property": "electric field gradients and quadrupole couplings", "method": {"name": "r²SCAN", "program": "dft", "known_error": "In our tests on 74 crystals, none a known magnet or with a U, 83 quadrupole couplings lay typically 10% from the measured ones, but small ones can be far off, and in four salts with nearly degenerate d orbitals Fe's Mössbauer splittings were mostly 1.6 to 3 times too large."}, "notes": ["The gradients are for atoms at rest. Vzz is the tensor's principal value of largest size. A coupling is the size of eQVzz/h, for the isotope's tabulated quadrupole moment Q (Stone, IAEA, INDC(NDS)-0833, 2021). A site's number counts its element's sites in the structure's order.", "The gradients are those of the magnetic state, whose order, uneven filling of the orbitals or slight distortion can give a site a gradient or an asymmetry that the structure's symmetry forbids. Where it makes a site's atoms differ, the largest is given. An NQR line leaves out the hyperfine field of that order, which would split it.", "The remaining notes are on the crystal's structure and ground state.", "r²SCAN puts the magnetic metals Cr, Fe and Co too low in energy beside many of their compounds, so one that has been made can seem unstable, most of all where that element is among its competing phases.", "r²SCAN can give a metal moments that are too large, or that the real one lacks, and can choose the wrong order."], "structure": {"cell": {"a": 11.574}, "sites": [["Zr", "24e", 0.2907, 0, 0], ["Co", "32f", 0.1206, 0.1206, 0.1206], ["Co", "32f", 0.3258, 0.3258, 0.3258], ["Ge", "4a", 0, 0, 0], ["Ge", "24d", 0, 0.25, 0.25]], "relaxed_in": "r²SCAN", "starting_structure": "a calculated one from the Materials Project"}, "values": {"sites": {"Zr": {"Vzz_1e21_V_per_m2": 2.91, "asymmetry": 0.0, "isotope": "91Zr", "quadrupole_coupling_size_MHz": 12.4, "highest_NQR_line_MHz": 3.71}, "Co1": {"Vzz_1e21_V_per_m2": 0.47, "asymmetry": 0.0, "Vzz_axis": "along ⟨111⟩ (towards a neighbouring Ge)", "isotope": "59Co", "quadrupole_coupling_size_MHz": 4.75, "highest_NQR_line_MHz": 1.02}, "Co2": {"Vzz_1e21_V_per_m2": 0.67, "asymmetry": 0.0, "Vzz_axis": "along ⟨111⟩", "isotope": "59Co", "quadrupole_coupling_size_MHz": 6.76, "highest_NQR_line_MHz": 1.45}, "Ge1": {"Vzz_1e21_V_per_m2": 0.0}, "Ge2": {"Vzz_1e21_V_per_m2": 5.18, "asymmetry": 0.68, "isotope": "73Ge", "quadrupole_coupling_size_MHz": 24.5, "highest_NQR_line_MHz": 3.93}}}, "ground_state": {"method": "r²SCAN", "program": "dft", "energy_above_hull_meV_per_atom": 37, "magnetic_order": "antiferromagnetic"}, "notes_on_the_results": {"notes": ["By Löwdin's projections, Co1's d orbitals hold 7.92 electrons, and dxy + dx²−y² − (dxz + dyz)/2 − dz² is +0.06, with z along the axis of Vzz; Co2's d orbitals hold 7.88 electrons, and dxy + dx²−y² − (dxz + dyz)/2 − dz² is −0.01, with z along the axis of Vzz. These counts move charge from anions to cations, so they compare only between sites with like neighbours, and to about 0.03 electron. A positive imbalance makes Vzz more positive, but uneven p orbitals, which aren't counted, often outweigh it.", "At Zr and Ge2, a coarser mesh of k-points may change the gradient by up to a quarter, or by 0.04 × 10²¹ V/m² where it is small."]}, "run_times": {"this_property": ["r²SCAN single point with electric field gradients, 2 runs (29 atoms, spin-polarised): 64 s (5×5×5 k-mesh) and 2.2 min (7×7×7 k-mesh) on 16 vCPUs (AMD EPYC).", "r²SCAN single point (29 atoms, 6×6×6 k-mesh, spin-polarised): 2.4 min on 16 vCPUs (AMD EPYC).", "Together these used 90 vCPU-minutes."]}}